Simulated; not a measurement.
{"formula": "Sc2Pd2Al", "space_group": "C2/c", "property": "electric field gradients and quadrupole couplings", "method": {"name": "r²SCAN", "program": "our DFT code", "known_error": "In our tests on 74 crystals, 83 quadrupole couplings of various elements lay typically 10% from the measured ones, and within 25% four times in five, though small ones can be far off."}, "notes": ["The gradients are for atoms at rest. Vzz is the tensor's principal value of largest size. A coupling is the size of eQVzz/h, for the isotope's tabulated quadrupole moment Q (Stone, IAEA, INDC(NDS)-0833, 2021).", "The gradient at Pd is what is left of large parts that cancel. In our repeats of gradients over 0.3 × 10²¹ V/m² that passed our other checks, our DFT code's and VASP's sizes differed by over a quarter at 3 of 36 sites of Pd and 12 of 55 of Pt."], "caution": "Some of these results are doubtful; see the notes after them.", "structure": {"cell": {"a": 9.59, "b": 5.191, "c": 7.584, "beta": 105.41}, "sites": [["Sc", "8f", 0.1523, 0.156, 0.1498], ["Pd", "8f", 0.1278, 0.3622, 0.4983], ["Al", "4e", 0, 0.6829, 0.25]], "relaxed_in": "r²SCAN", "starting_structure": "a calculated one from the Alexandria database"}, "values": {"sites": {"Sc": {"Vzz_1e21_V_per_m2": 1.65, "asymmetry": 0.6, "isotope": "45Sc", "quadrupole_coupling_size_MHz": 8.78, "highest_NQR_line_MHz": 1.81}, "Pd": {"Vzz_1e21_V_per_m2": 13.1, "asymmetry": 0.44, "isotope": "105Pd", "quadrupole_coupling_size_MHz": 210, "highest_NQR_line_MHz": 60.8}, "Al": {"Vzz_1e21_V_per_m2": -1.73, "asymmetry": 0.34, "Vzz_axis": "at 18° to its shortest bond (to Pd)", "isotope": "27Al", "quadrupole_coupling_size_MHz": 6.12, "highest_NQR_line_MHz": 1.8}}}, "ground_state": {"method": "r²SCAN", "program": "our DFT code", "energy_above_hull_meV_per_atom": 55, "magnetic_order": "none"}, "notes_on_the_results": {"notes": ["By Löwdin's projections, Al's p orbital along the axis of Vzz holds 0.93 electrons, and the two across it 0.91 each on average. These counts move charge from anions to cations, so they compare only between sites with like neighbours, and to about 0.03 electron. In our tests an imbalance of under 0.2 electron followed the gradient poorly.", "At Sc and Pd, a coarser mesh of k-points may change the gradient by up to a quarter, or by 0.04 × 10²¹ V/m² where it is small."]}, "run_times": {"this_property": ["Our DFT code, r²SCAN single point with electric field gradients, 2 runs (10 atoms): 14 s (1,152 k-points) and 42 s (2,304 k-points) on 16 vCPUs.", "Our DFT code, r²SCAN single point (10 atoms, 480 k-points): 8 s on 16 vCPUs (AMD EPYC).", "Together these used 17 vCPU-minutes."]}}